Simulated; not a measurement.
{"material": "amorphous Si₀.₇Hf₀.₃O₂ on SiGe", "family": "amorphous insulators on silicon, germanium and other cubic channels", "design": {"channel": "SiGe", "host": "Si", "guest": "Hf", "share": 0.3, "nitrogen": 0}, "what": "one periodic stack of amorphous Si₀.₇Hf₀.₃O₂ and SiGe(001), with two interfaces", "formula": "Hf13Ge44O102Si74", "method": "A stack is periodic, with two abrupt interfaces on SiGe(001), and has no native oxide, interlayer, hydrogen or fixed charge. The insulator has just enough extra anions to take the electrons of the faces' cut bonds. The channel is an unstrained, ordered cell of eight atoms, and not a random alloy. The insulator was melted and quenched between the faces by the learned potential PET-MAD, with every mass set to 25 u, under restraints that keep the channel whole, its back bonds free of anions, the anions apart and the film unpolarised. Then r²SCAN relaxed it for up to about eight steps at one k-point, with the channel's inner planes held, and lined up the two sides by the potentials at their atoms. The insulator's edges are medians over 6 cells of the glass alone, which PET-MAD quenched and r²SCAN relaxed. They are from PBE0 with 1/ε∞ of exact exchange, in one snapshot of PET-MAD's zero-point and 300 K vibrations. The channel's edges are HSE06's at r²SCAN's lattice, with the valence edge raised as spin–orbit coupling raises r²SCAN's. The code is our DFT code, but for the channel's lattice and spin–orbit shift and the glass's ε∞, which are VASP's.", "check_against_measurements": {"summary": "This method failed its check, against internal photoemission from one group on 12 channels and photoemission from seven groups on silicon. Between channels, a change in the insulator's conduction edge over the channel's valence edge was 0.68 eV off (root mean square), where 0.5 was allowed and predicting no change gives 0.70. A change of insulator was 0.69 eV off for electrons, against 0.64, and 0.87 for holes, against 0.92. Without silica, both were about twice as far off as predicting no change. Against internal photoemission, the conduction edges of insulators other than silica lay 0.5 eV too low on silicon, on average, and 0.5 eV too high on germanium. Barriers for holes were 0.7 eV too high on average, and Al₂O₃'s and HfO₂'s on silicon 0.9 to 2.3 eV too high. Nine of the alloy channels weren't compared, SiGe among them. The channel's gap, which the barrier for electrons subtracts, is unchecked, as are the density, the permittivity and the bonds.", "properties": {}}, "caveats": ["The potential feels no long-range field, and it sets where the ions near the interface end up, and so the interface's dipole. Melting eight pairs again in r²SCAN moved their mean barriers by up to 0.7 eV, and the standard errors leave that out.", "A stack has a gap if r²SCAN gives it over 0.3 eV at its one k-point. The others are averaged in, and the mean is unsound if they are the majority.", "By our own rule, a cell is partly crystallised if its cations' strongest Bragg peak is over half a perfect crystal's. Glassy ones have 0.15 to 0.4 of it, and some lie between.", "The hybrid's gaps of these glasses can miss those of real films by about 2 eV either way. Silica's is 9.9 eV against a measured 8.9 (Afanas'ev and Stesmans, 2000)."], "this_stack": {"electron_barrier_ev": 4.667, "hole_barrier_ev": 2.897, "r2scan_gap_at_one_k_point_ev": 0.534}, "mean_of_all_stacks": {"electron_barrier_ev": 2.915, "hole_barrier_ev": 4.651, "percent_with_a_gap": 90.0}, "partly_crystallised": false, "strongest_bragg_peak_of_the_cations": 0.215, "mean_atom_of_the_channel_faces": {"bonds_to_insulator_anions": 1.938, "bonds_to_insulator_cations": 0.0, "bonds_along_the_face": 0.0, "share_with_under_four_bonds": 0.062}, "largest_force_left_ev_angstrom": 0.077, "quench_ps": 13.8, "structure_from_learned_potential": {"lattice_angstrom": [[11.106, 0.0, 0.0], [0.0, 11.106, 0.0], [0.0, 0.0, 33.411]], "sites_fractional": [["Si", 0.9765, 0.9798, 0.419], ["Ge", 0.2611, 0.2677, 0.4261], ["Si", 0.0063, 0.4918, 0.407], ["Ge", 0.1978, 0.7082, 0.4189], ["Si", 0.5011, 0.0153, 0.4188], ["Ge", 0.8057, 0.2799, 0.4101], ["Si", 0.4786, 0.4839, 0.4218], ["Ge", 0.7693, 0.7663, 0.416], ["Si", 0.1376, 0.3693, 0.3715], ["Ge", 0.3731, 0.1326, 0.3767], ["Si", 0.1122, 0.8699, 0.3764], ["Ge", 0.3737, 0.6228, 0.3781], ["Si", 0.6247, 0.378, 0.3792], ["Ge", 0.8964, 0.1211, 0.37], ["Si", 0.6215, 0.8838, 0.3771], ["Ge", 0.8782, 0.6256, 0.3719], ["Si", 0.0122, 0.2525, 0.3304], ["Ge", 0.246, 0.9995, 0.3357], ["Si", 0.0014, 0.7506, 0.3316], ["Ge", 0.2523, 0.5041, 0.332], ["Si", 0.5059, 0.2503, 0.3348], ["Ge", 0.7475, 0.003, 0.3331], ["Si", 0.5017, 0.752, 0.3358], ["Ge", 0.7425, 0.5008, 0.3336], ["Si", 0.1223, 0.125, 0.2909], ["Ge", 0.3778, 0.375, 0.2909], ["Si", 0.1223, 0.625, 0.2909], ["Ge", 0.3778, 0.875, 0.2909], ["Si", 0.6223, 0.125, 0.2909], ["Ge", 0.8778, 0.375, 0.2909], ["Si", 0.6223, 0.625, 0.2909], ["Ge", 0.8778, 0.875, 0.2909], ["Si", 0.0027, 0.0, 0.2493], ["Ge", 0.2472, 0.25, 0.2493], ["Si", 0.0027, 0.5, 0.2493], ["Ge", 0.2472, 0.75, 0.2493], ["Si", 0.5027, 0.0, 0.2493], ["Ge", 0.7472, 0.25, 0.2493], ["Si", 0.5027, 0.5, 0.2493], ["Ge", 0.7472, 0.75, 0.2493], ["Si", 0.1223, 0.375, 0.2078], ["Ge", 0.3778, 0.125, 0.2078], ["Si", 0.1223, 0.875, 0.2078], ["Ge", 0.3778, 0.625, 0.2078], ["Si", 0.6223, 0.375, 0.2078], ["Ge", 0.8778, 0.125, 0.2078], ["Si", 0.6223, 0.875, 0.2078], ["Ge", 0.8778, 0.625, 0.2078], ["Si", 0.0027, 0.25, 0.1662], ["Ge", 0.2472, 0.0, 0.1662], ["Si", 0.0027, 0.75, 0.1662], ["Ge", 0.2472, 0.5, 0.1662], ["Si", 0.5027, 0.25, 0.1662], ["Ge", 0.7472, 0.0, 0.1662], ["Si", 0.5027, 0.75, 0.1662], ["Ge", 0.7472, 0.5, 0.1662], ["Si", 0.1223, 0.125, 0.1247], ["Ge", 0.3778, 0.375, 0.1247], ["Si", 0.1223, 0.625, 0.1247], ["Ge", 0.3778, 0.875, 0.1247], ["Si", 0.6223, 0.125, 0.1247], ["Ge", 0.8778, 0.375, 0.1247], ["Si", 0.6223, 0.625, 0.1247], ["Ge", 0.8778, 0.875, 0.1247], ["Si", 0.0015, 0.0062, 0.0815], ["Ge", 0.2499, 0.2491, 0.084], ["Si", 0.0006, 0.501, 0.084], ["Ge", 0.2454, 0.7554, 0.0821], ["Si", 0.5067, 0.9992, 0.0827], ["Ge", 0.7504, 0.2484, 0.0821], ["Si", 0.4975, 0.5059, 0.085], ["Ge", 0.7452, 0.7567, 0.0825], ["Si", 0.1227, 0.3747, 0.0446], ["Ge", 0.3858, 0.1289, 0.0437], ["Si", 0.1234, 0.8844, 0.0392], ["Ge", 0.3865, 0.6372, 0.0424], ["Si", 0.6189, 0.3816, 0.0467], ["Ge", 0.8886, 0.1371, 0.0369], ["Si", 0.6346, 0.8918, 0.0386], ["Ge", 0.8834, 0.6344, 0.0437], ["Si", 0.0465, 0.2387, 0.9957], ["Ge", 0.2546, 0.0185, 0.9986], ["Si", 0.019, 0.7383, 0.0004], ["Ge", 0.2289, 0.5267, 0.0077], ["Si", 0.5056, 0.2602, 0.0039], ["Ge", 0.8084, 0.9778, 0.9932], ["Si", 0.5345, 0.738, 0.0018], ["Ge", 0.7358, 0.5192, 0.0074], ["O", 0.8755, 0.8806, 0.4314], ["Si", 0.6797, 0.1335, 0.477], ["Hf", 0.1924, 0.2994, 0.7658], ["O", 0.8488, 0.5113, 0.7779], ["Hf", 0.3276, 0.8868, 0.4943], ["O", 0.5291, 0.5627, 0.4588], ["O", 0.2427, 0.4791, 0.9582], ["O", 0.8636, 0.9446, 0.6583], ["O", 0.9006, 0.3607, 0.7078], ["O", 0.3811, 0.3833, 0.4328], ["O", 0.145, 0.4571, 0.8605], ["O", 0.4499, 0.5569, 0.7168], ["O", 0.6154, 0.8177, 0.8893], ["O", 0.9316, 0.0097, 0.7716], ["Si", 0.4367, 0.3093, 0.8204], ["O", 0.6606, 0.8349, 0.6632], ["O", 0.4441, 0.6671, 0.8609], ["O", 0.54, 0.4604, 0.585], ["Si", 0.9487, 0.4778, 0.6802], ["O", 0.9147, 0.3917, 0.4272], ["O", 0.7022, 0.0003, 0.4949], ["O", 0.7144, 0.4162, 0.8309], ["Si", 0.2549, 0.1542, 0.5464], ["O", 0.8074, 0.6804, 0.9052], ["O", 0.8195, 0.4732, 0.6562], ["O", 0.8777, 0.062, 0.5405], ["O", 0.5602, 0.065, 0.9174], ["O", 0.1795, 0.939, 0.7751], ["Hf", 0.7615, 0.4371, 0.9044], ["O", 0.2447, 0.1054, 0.5925], ["Si", 0.4409, 0.2096, 0.7411], ["O", 0.1665, 0.6528, 0.615], ["O", 0.2803, 0.4415, 0.6201], ["O", 0.7849, 0.0838, 0.9424], ["O", 0.0614, 0.9588, 0.7087], ["O", 0.4357, 0.8436, 0.804], ["O", 0.0229, 0.6497, 0.7915], ["Si", 0.7847, 0.9508, 0.5329], ["Si", 0.1857, 0.001, 0.6196], ["Si", 0.5898, 0.1849, 0.6615], ["O", 0.2442, 0.7205, 0.8307], ["Si", 0.3442, 0.6536, 0.703], ["O", 0.0785, 0.7155, 0.5406], ["Si", 0.6494, 0.5955, 0.4865], ["O", 0.1245, 0.6416, 0.9957], ["O", 0.335, 0.9812, 0.9564], ["Si", 0.9754, 0.0223, 0.6753], ["O", 0.9599, 0.777, 0.5954], ["O", 0.1235, 0.1984, 0.5313], ["O", 0.6874, 0.2764, 0.9104], ["O", 0.8949, 0.3126, 0.5074], ["O", 0.7715, 0.1241, 0.8487], ["Hf", 0.3503, 0.9099, 0.7567], ["Si", 0.7653, 0.3707, 0.6867], ["Si", 0.929, 0.7284, 0.5491], ["O", 0.3804, 0.7381, 0.6648], ["O", 0.6557, 0.6317, 0.6926], ["O", 0.0164, 0.3101, 0.9559], ["O", 0.6636, 0.2409, 0.509], ["O", 0.3571, 0.878, 0.8768], ["O", 0.7303, 0.6603, 0.8321], ["Si", 0.0722, 0.0109, 0.7545], ["Si", 0.9827, 0.5452, 0.7611], ["O", 0.9613, 0.7727, 0.9578], ["O", 0.1734, 0.8825, 0.5909], ["O", 0.5721, 0.1204, 0.4441], ["Si", 0.6692, 0.6977, 0.6498], ["Hf", 0.6808, 0.2392, 0.8159], ["O", 0.6209, 0.5681, 0.7715], ["O", 0.426, 0.4709, 0.9121], ["O", 0.2367, 0.5683, 0.6863], ["O", 0.0274, 0.055, 0.4563], ["Si", 0.3355, 0.3862, 0.9372], ["O", 0.6442, 0.0542, 0.6524], ["O", 0.7168, 0.4653, 0.4894], ["O", 0.6867, 0.9134, 0.5663], ["O", 0.2891, 0.0435, 0.5165], ["O", 0.6143, 0.1896, 0.9814], ["O", 0.0224, 0.1691, 0.8811], ["O", 0.3944, 0.0909, 0.763], ["Si", 0.5922, 0.5437, 0.7243], ["Si", 0.3709, 0.7808, 0.841], ["O", 0.0608, 0.4653, 0.6507], ["O", 0.758, 0.1786, 0.7666], ["O", 0.0922, 0.5866, 0.432], ["Si", 0.1035, 0.7548, 0.5879], ["O", 0.2653, 0.9594, 0.6573], ["O", 0.755, 0.3895, 0.5646], ["O", 0.0809, 0.4373, 0.7666], ["Si", 0.7599, 0.3539, 0.5188], ["O", 0.106, 0.1541, 0.7572], ["O", 0.9211, 0.4159, 0.8876], ["O", 0.7794, 0.462, 0.9615], ["O", 0.868, 0.8356, 0.5223], ["O", 0.4895, 0.2302, 0.6309], ["Hf", 0.8822, 0.07, 0.8883], ["O", 0.6571, 0.4145, 0.7159], ["O", 0.1388, 0.1285, 0.9874], ["O", 0.7776, 0.657, 0.6221], ["O", 0.6315, 0.6334, 0.993], ["O", 0.8001, 0.1745, 0.4518], ["Si", 0.8313, 0.0761, 0.7424], ["O", 0.9095, 0.8969, 0.8933], ["Si", 0.3925, 0.885, 0.6617], ["O", 0.5662, 0.6795, 0.6139], ["O", 0.4412, 0.928, 0.7046], ["O", 0.5238, 0.2218, 0.8458], ["Hf", 0.9759, 0.1589, 0.5044], ["O", 0.3512, 0.2621, 0.548], ["Si", 0.7291, 0.541, 0.8026], ["O", 0.6173, 0.6469, 0.5306], ["Hf", 0.5395, 0.8199, 0.5776], ["O", 0.9068, 0.1248, 0.7029], ["Hf", 0.415, 0.3508, 0.5956], ["O", 0.4188, 0.3292, 0.973], ["O", 0.7229, 0.6959, 0.4605], ["Si", 0.6858, 0.6997, 0.8772], ["O", 0.0369, 0.6966, 0.8875], ["O", 0.4337, 0.9252, 0.4489], ["Hf", 0.7009, 0.5558, 0.5784], ["Si", 0.6542, 0.1571, 0.9355], ["O", 0.5359, 0.189, 0.7063], ["O", 0.7348, 0.981, 0.7232], ["Si", 0.7264, 0.9564, 0.6749], ["O", 0.8519, 0.6093, 0.5465], ["Hf", 0.0815, 0.3296, 0.8976], ["O", 0.458, 0.9105, 0.619], ["O", 0.6203, 0.5642, 0.8895], ["O", 0.0603, 0.0559, 0.6377], ["O", 0.4182, 0.8109, 0.5353], ["O", 0.2568, 0.2917, 0.9135], ["O", 0.5127, 0.2928, 0.777], ["Hf", 0.4674, 0.9121, 0.9195], ["O", 0.3082, 0.7396, 0.739], ["O", 0.2954, 0.2902, 0.8142], ["Si", 0.1899, 0.5324, 0.6419], ["O", 0.9718, 0.5819, 0.7139], ["O", 0.7116, 0.2654, 0.6603], ["O", 0.4795, 0.7833, 0.9609], ["O", 0.2235, 0.7727, 0.4654], ["Si", 0.479, 0.5344, 0.8731], ["Si", 0.9306, 0.7625, 0.91], ["O", 0.4607, 0.4472, 0.8357], ["O", 0.3274, 0.2949, 0.7285], ["Hf", 0.1099, 0.6187, 0.8412]]}, "structure_after_r2scan": {"lattice_angstrom": [[11.106, 0.0, 0.0], [0.0, 11.106, 0.0], [0.0, 0.0, 33.411]], "sites_fractional": [["Si", 0.973, 0.9771, 0.4181], ["Ge", 0.2612, 0.2702, 0.4331], ["Si", 0.0042, 0.485, 0.4061], ["Ge", 0.195, 0.7052, 0.4176], ["Si", 0.4911, 0.0107, 0.4182], ["Ge", 0.8003, 0.2749, 0.4098], ["Si", 0.4786, 0.4837, 0.4208], ["Ge", 0.7658, 0.7614, 0.4169], ["Si", 0.142, 0.3582, 0.3713], ["Ge", 0.3638, 0.1349, 0.3757], ["Si", 0.1117, 0.8683, 0.3761], ["Ge", 0.3716, 0.6222, 0.3779], ["Si", 0.6225, 0.3757, 0.3789], ["Ge", 0.8932, 0.1196, 0.3696], ["Si", 0.618, 0.8804, 0.3766], ["Ge", 0.8748, 0.6233, 0.3709], ["Si", 0.0101, 0.2508, 0.3304], ["Ge", 0.2438, 0.9973, 0.3349], ["Si", 0.9998, 0.7495, 0.3317], ["Ge", 0.2492, 0.5009, 0.3327], ["Si", 0.5024, 0.2485, 0.3351], ["Ge", 0.7456, 0.0003, 0.3332], ["Si", 0.4991, 0.7497, 0.3353], ["Ge", 0.7406, 0.4971, 0.3331], ["Si", 0.1223, 0.125, 0.2909], ["Ge", 0.3778, 0.375, 0.2909], ["Si", 0.1223, 0.625, 0.2909], ["Ge", 0.3778, 0.875, 0.2909], ["Si", 0.6223, 0.125, 0.2909], ["Ge", 0.8778, 0.375, 0.2909], ["Si", 0.6223, 0.625, 0.2909], ["Ge", 0.8778, 0.875, 0.2909], ["Si", 0.0027, 0.0, 0.2493], ["Ge", 0.2472, 0.25, 0.2493], ["Si", 0.0027, 0.5, 0.2493], ["Ge", 0.2472, 0.75, 0.2493], ["Si", 0.5027, 0.0, 0.2493], ["Ge", 0.7472, 0.25, 0.2493], ["Si", 0.5027, 0.5, 0.2493], ["Ge", 0.7472, 0.75, 0.2493], ["Si", 0.1223, 0.375, 0.2078], ["Ge", 0.3778, 0.125, 0.2078], ["Si", 0.1223, 0.875, 0.2078], ["Ge", 0.3778, 0.625, 0.2078], ["Si", 0.6223, 0.375, 0.2078], ["Ge", 0.8778, 0.125, 0.2078], ["Si", 0.6223, 0.875, 0.2078], ["Ge", 0.8778, 0.625, 0.2078], ["Si", 0.0027, 0.25, 0.1662], ["Ge", 0.2472, 0.0, 0.1662], ["Si", 0.0027, 0.75, 0.1662], ["Ge", 0.2472, 0.5, 0.1662], ["Si", 0.5027, 0.25, 0.1662], ["Ge", 0.7472, 0.0, 0.1662], ["Si", 0.5027, 0.75, 0.1662], ["Ge", 0.7472, 0.5, 0.1662], ["Si", 0.1223, 0.125, 0.1247], ["Ge", 0.3778, 0.375, 0.1247], ["Si", 0.1223, 0.625, 0.1247], ["Ge", 0.3778, 0.875, 0.1247], ["Si", 0.6223, 0.125, 0.1247], ["Ge", 0.8778, 0.375, 0.1247], ["Si", 0.6223, 0.625, 0.1247], ["Ge", 0.8778, 0.875, 0.1247], ["Si", 0.0018, 0.0008, 0.0809], ["Ge", 0.25, 0.2494, 0.0838], ["Si", 0.002, 0.4976, 0.0835], ["Ge", 0.2429, 0.7564, 0.0826], ["Si", 0.5046, 0.9992, 0.0829], ["Ge", 0.7473, 0.2501, 0.0828], ["Si", 0.4975, 0.5033, 0.0846], ["Ge", 0.7498, 0.752, 0.0821], ["Si", 0.1256, 0.374, 0.0426], ["Ge", 0.3771, 0.1203, 0.0428], ["Si", 0.1181, 0.875, 0.0371], ["Ge", 0.3815, 0.6358, 0.0436], ["Si", 0.6157, 0.3767, 0.0444], ["Ge", 0.8937, 0.1443, 0.0387], ["Si", 0.623, 0.8769, 0.0389], ["Ge", 0.882, 0.624, 0.0418], ["Si", 0.0456, 0.2379, 0.9954], ["Ge", 0.2453, 0.0104, 0.9972], ["Si", 0.016, 0.7251, 0.9977], ["Ge", 0.2311, 0.5276, 0.0062], ["Si", 0.5054, 0.2427, 0.0046], ["Ge", 0.7438, 0.0336, 0.0006], ["Si", 0.5255, 0.727, 0.0003], ["Ge", 0.7308, 0.513, 0.005], ["O", 0.872, 0.877, 0.4294], ["Si", 0.672, 0.1229, 0.4758], ["Hf", 0.179, 0.2696, 0.7642], ["O", 0.8345, 0.4867, 0.7753], ["Hf", 0.3188, 0.878, 0.4933], ["O", 0.5283, 0.5632, 0.4575], ["O", 0.2955, 0.4857, 0.9609], ["O", 0.8502, 0.9344, 0.6534], ["O", 0.8912, 0.3356, 0.7064], ["O", 0.3811, 0.3833, 0.4326], ["O", 0.135, 0.4339, 0.8612], ["O", 0.4395, 0.5256, 0.7131], ["O", 0.5922, 0.797, 0.885], ["O", 0.9198, 0.9797, 0.7687], ["Si", 0.4257, 0.2903, 0.8168], ["O", 0.6554, 0.8115, 0.6619], ["O", 0.4072, 0.6387, 0.8634], ["O", 0.5326, 0.4446, 0.5776], ["Si", 0.9375, 0.4523, 0.6783], ["O", 0.9097, 0.3882, 0.4255], ["O", 0.6938, 0.9879, 0.4922], ["O", 0.7016, 0.3956, 0.8289], ["Si", 0.2453, 0.1384, 0.5474], ["O", 0.7845, 0.663, 0.9045], ["O", 0.8076, 0.4455, 0.6543], ["O", 0.8645, 0.0503, 0.5391], ["O", 0.5442, 0.0496, 0.9161], ["O", 0.1675, 0.905, 0.7712], ["Hf", 0.7462, 0.4237, 0.9024], ["O", 0.243, 0.0829, 0.5924], ["Si", 0.4267, 0.1788, 0.7386], ["O", 0.1492, 0.6338, 0.6138], ["O", 0.2706, 0.4275, 0.6164], ["O", 0.7701, 0.062, 0.9424], ["O", 0.0468, 0.9305, 0.7053], ["O", 0.417, 0.8116, 0.8044], ["O", 0.0094, 0.6194, 0.7909], ["Si", 0.774, 0.9375, 0.531], ["Si", 0.1793, 0.9785, 0.6186], ["Si", 0.5782, 0.1623, 0.6588], ["O", 0.2151, 0.7052, 0.8311], ["Si", 0.3336, 0.6232, 0.7006], ["O", 0.0666, 0.6974, 0.5389], ["Si", 0.6466, 0.5888, 0.4871], ["O", 0.1229, 0.6323, 0.9867], ["O", 0.3222, 0.9727, 0.9541], ["Si", 0.9652, 0.0022, 0.6726], ["O", 0.9473, 0.7646, 0.5929], ["O", 0.1109, 0.1828, 0.5351], ["O", 0.6709, 0.2646, 0.9132], ["O", 0.8873, 0.3007, 0.5041], ["O", 0.7575, 0.1116, 0.8509], ["Hf", 0.3397, 0.8774, 0.7551], ["Si", 0.7561, 0.3435, 0.6856], ["Si", 0.9183, 0.7165, 0.5467], ["O", 0.3691, 0.7069, 0.6622], ["O", 0.6459, 0.6069, 0.6908], ["O", 0.9983, 0.3038, 0.9564], ["O", 0.6573, 0.2296, 0.5079], ["O", 0.335, 0.8577, 0.8765], ["O", 0.7189, 0.6387, 0.8301], ["Si", 0.0604, 0.9796, 0.7514], ["Si", 0.9706, 0.5168, 0.7594], ["O", 0.9395, 0.7637, 0.9581], ["O", 0.1629, 0.8634, 0.5885], ["O", 0.5607, 0.114, 0.4439], ["Si", 0.6638, 0.6749, 0.6487], ["Hf", 0.6699, 0.2191, 0.8136], ["O", 0.6088, 0.5462, 0.7689], ["O", 0.4195, 0.4176, 0.902], ["O", 0.2228, 0.5415, 0.6844], ["O", 0.0226, 0.0504, 0.456], ["Si", 0.3384, 0.3661, 0.9376], ["O", 0.625, 0.0295, 0.6482], ["O", 0.7068, 0.455, 0.4903], ["O", 0.6756, 0.8966, 0.5636], ["O", 0.2767, 0.0334, 0.5149], ["O", 0.6164, 0.1538, 0.9837], ["O", 0.0113, 0.1462, 0.8831], ["O", 0.3831, 0.0591, 0.7605], ["Si", 0.5815, 0.5179, 0.7218], ["Si", 0.3456, 0.7567, 0.8416], ["O", 0.0478, 0.4418, 0.6477], ["O", 0.7523, 0.1546, 0.7659], ["O", 0.0926, 0.5802, 0.4288], ["Si", 0.0906, 0.7369, 0.5863], ["O", 0.2577, 0.9307, 0.6556], ["O", 0.7558, 0.3723, 0.5645], ["O", 0.0663, 0.4068, 0.7649], ["Si", 0.7539, 0.3411, 0.5183], ["O", 0.0964, 0.1221, 0.7557], ["O", 0.9044, 0.3937, 0.8857], ["O", 0.77, 0.4554, 0.9586], ["O", 0.8605, 0.8251, 0.5197], ["O", 0.4864, 0.2208, 0.6277], ["Hf", 0.8716, 0.0471, 0.8876], ["O", 0.6464, 0.3885, 0.714], ["O", 0.1292, 0.1217, 0.9868], ["O", 0.7748, 0.634, 0.6219], ["O", 0.6271, 0.6284, 0.9907], ["O", 0.7899, 0.1627, 0.4492], ["Si", 0.8227, 0.0529, 0.7402], ["O", 0.8924, 0.8734, 0.8904], ["Si", 0.3837, 0.8537, 0.6597], ["O", 0.5631, 0.6547, 0.6123], ["O", 0.4327, 0.8938, 0.7029], ["O", 0.5141, 0.2099, 0.8444], ["Hf", 0.9686, 0.1469, 0.5054], ["O", 0.3411, 0.2466, 0.5468], ["Si", 0.7164, 0.5196, 0.8002], ["O", 0.6101, 0.6409, 0.5307], ["Hf", 0.5343, 0.7939, 0.5745], ["O", 0.9011, 0.1037, 0.7017], ["Hf", 0.4083, 0.3392, 0.5927], ["O", 0.4354, 0.2931, 0.9662], ["O", 0.7265, 0.6851, 0.4609], ["Si", 0.6671, 0.6802, 0.8743], ["O", 0.014, 0.6663, 0.8895], ["O", 0.4195, 0.9184, 0.4461], ["Hf", 0.6971, 0.5371, 0.5776], ["Si", 0.6404, 0.1391, 0.9329], ["O", 0.5189, 0.1616, 0.7028], ["O", 0.7234, 0.9645, 0.7194], ["Si", 0.714, 0.9383, 0.6712], ["O", 0.839, 0.5986, 0.5434], ["Hf", 0.0651, 0.3112, 0.8982], ["O", 0.4493, 0.8775, 0.6168], ["O", 0.5998, 0.5455, 0.8852], ["O", 0.0546, 0.0358, 0.636], ["O", 0.4137, 0.7988, 0.5317], ["O", 0.2293, 0.2846, 0.9241], ["O", 0.5012, 0.2622, 0.774], ["Hf", 0.4495, 0.8954, 0.9171], ["O", 0.3, 0.7073, 0.7374], ["O", 0.2845, 0.2661, 0.8124], ["Si", 0.176, 0.5115, 0.6396], ["O", 0.9617, 0.5555, 0.7123], ["O", 0.7059, 0.2332, 0.6608], ["O", 0.468, 0.7735, 0.9599], ["O", 0.2118, 0.7664, 0.4648], ["Si", 0.4611, 0.508, 0.8678], ["Si", 0.9104, 0.7418, 0.91], ["O", 0.4493, 0.4335, 0.8269], ["O", 0.3123, 0.2644, 0.7267], ["Hf", 0.0896, 0.5938, 0.8421]]}, "definitions": "The barrier for holes is the channel's valence edge less the insulator's, and that for electrons is the insulator's conduction edge less the channel's. By our own rule, the glass's valence edge passes over one filled level for every 20 anions, which in oxides usually puts it 0.2 to 0.7 eV under the highest, and with nitrogen can put it further. Its conduction edge passes over up to as many empty levels that are spread over fewer than ten atoms.", "run_times": ["r²SCAN and HSE06 on the channel's crystal in our DFT code (8 atoms): 40 s on 16 vCPUs (AMD EPYC).", "melt, quench and vibrations of the glass with PET-MAD, 6 runs (111 atoms): 2,100 to 2,562 s each on 4 vCPUs (AMD EPYC).", "r²SCAN relaxation of the glass in our DFT code, 6 runs (111 atoms): 136 to 384 s each on 16 vCPUs (AMD EPYC, Intel Xeon).", "levels of the glass in our DFT code, once with HSE06 and twice with dielectric-dependent PBE0, 6 runs (111 atoms): 381 to 595 s each on 16 vCPUs (AMD EPYC, Intel Xeon).", "melt and quench of the insulator on the channel with PET-MAD, 10 runs (233 atoms): 739 to 1,615 s each on 16 vCPUs (AMD EPYC, Intel Xeon).", "r²SCAN relaxation of the stack in our DFT code, 10 runs (233 atoms): 182 to 507 s each on 16 vCPUs (AMD EPYC, Intel Xeon)."]}